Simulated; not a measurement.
{"material": "amorphous Sc₀.₇Si₀.₃O₁.₄₁N₀.₁₆ on Ge", "family": "amorphous insulators on silicon, germanium and other cubic channels", "design": {"channel": "Ge", "host": "Sc", "guest": "Si", "share": 0.3, "nitrogen": 0.1}, "what": "one periodic stack of amorphous Sc₀.₇Si₀.₃O₁.₄₁N₀.₁₆ and Ge(001), with two interfaces", "formula": "Sc38Ge88N10O90Si16", "method": "A stack is periodic, with two abrupt interfaces on Ge(001), and has no native oxide, interlayer, hydrogen or fixed charge. The insulator has just enough extra anions to take the electrons of the faces' cut bonds. The insulator was melted and quenched between the faces by the learned potential PET-MAD, with every mass set to 25 u, under restraints that keep the channel whole, its back bonds free of anions, the anions apart and the film unpolarised. Then r²SCAN relaxed it for up to about eight steps at one k-point, with the channel's inner planes held, and lined up the two sides by the potentials at their atoms. The insulator's edges are medians over 6 cells of the glass alone, which PET-MAD quenched and r²SCAN relaxed. They are from PBE0 with 1/ε∞ of exact exchange, in one snapshot of PET-MAD's zero-point and 300 K vibrations. The channel's edges are HSE06's at r²SCAN's lattice, with the valence edge raised as spin–orbit coupling raises r²SCAN's. The code is our DFT code, but for the channel's lattice and spin–orbit shift and the glass's ε∞, which are VASP's.", "check_against_measurements": {"summary": "This method failed its check, against internal photoemission from one group on 12 channels and photoemission from seven groups on silicon. Between channels, a change in the insulator's conduction edge over the channel's valence edge was 0.68 eV off (root mean square), where 0.5 was allowed and predicting no change gives 0.70. A change of insulator was 0.69 eV off for electrons, against 0.64, and 0.87 for holes, against 0.92. Without silica, both were about twice as far off as predicting no change. Against internal photoemission, the conduction edges of insulators other than silica lay 0.5 eV too low on silicon, on average, and 0.5 eV too high on germanium. Barriers for holes were 0.7 eV too high on average, and Al₂O₃'s and HfO₂'s on silicon 0.9 to 2.3 eV too high. Nine of the alloy channels weren't compared, SiGe among them. The channel's gap, which the barrier for electrons subtracts, is unchecked, as are the density, the permittivity and the bonds.", "properties": {}}, "caveats": ["The potential feels no long-range field, and it sets where the ions near the interface end up, and so the interface's dipole. Melting eight pairs again in r²SCAN moved their mean barriers by up to 0.7 eV, and the standard errors leave that out.", "A stack has a gap if r²SCAN gives it over 0.3 eV at its one k-point. The others are averaged in, and the mean is unsound if they are the majority.", "By our own rule, a cell is partly crystallised if its cations' strongest Bragg peak is over half a perfect crystal's. Glassy ones have 0.15 to 0.4 of it, and some lie between.", "The hybrid's gaps of these glasses can miss those of real films by about 2 eV either way. Silica's is 9.9 eV against a measured 8.9 (Afanas'ev and Stesmans, 2000)."], "this_stack": {"electron_barrier_ev": 3.252, "hole_barrier_ev": 2.025, "r2scan_gap_at_one_k_point_ev": 0.142}, "mean_of_all_stacks": {"electron_barrier_ev": 2.666, "hole_barrier_ev": 2.61, "percent_with_a_gap": 70.0}, "partly_crystallised": false, "strongest_bragg_peak_of_the_cations": 0.211, "mean_atom_of_the_channel_faces": {"bonds_to_insulator_anions": 1.938, "bonds_to_insulator_cations": 0.062, "bonds_along_the_face": 0.0, "share_with_under_four_bonds": 0.062}, "largest_force_left_ev_angstrom": 0.108, "quench_ps": 13.8, "structure_from_learned_potential": {"lattice_angstrom": [[11.361, 0.0, 0.0], [0.0, 11.361, 0.0], [0.0, 0.0, 32.488]], "sites_fractional": [["Ge", 0.9898, 0.986, 0.4442], ["Ge", 0.265, 0.2724, 0.4333], ["Ge", 0.0341, 0.5411, 0.426], ["Ge", 0.243, 0.7396, 0.4285], ["Ge", 0.4607, 0.9509, 0.4424], ["Ge", 0.7598, 0.245, 0.4522], ["Ge", 0.4768, 0.4726, 0.4377], ["Ge", 0.7887, 0.782, 0.4531], ["Ge", 0.1301, 0.381, 0.3888], ["Ge", 0.3743, 0.1147, 0.3968], ["Ge", 0.1182, 0.8797, 0.3928], ["Ge", 0.3811, 0.6178, 0.3913], ["Ge", 0.6345, 0.3694, 0.4], ["Ge", 0.8782, 0.1283, 0.4006], ["Ge", 0.6288, 0.863, 0.4025], ["Ge", 0.8701, 0.6446, 0.3954], ["Ge", 0.998, 0.2485, 0.3515], ["Ge", 0.2481, 0.0015, 0.3504], ["Ge", 0.9981, 0.7542, 0.3489], ["Ge", 0.2542, 0.5028, 0.3468], ["Ge", 0.5048, 0.246, 0.3535], ["Ge", 0.7481, 0.9998, 0.3553], ["Ge", 0.5077, 0.7497, 0.3517], ["Ge", 0.7501, 0.5023, 0.3535], ["Ge", 0.125, 0.125, 0.306], ["Ge", 0.375, 0.375, 0.306], ["Ge", 0.125, 0.625, 0.306], ["Ge", 0.375, 0.875, 0.306], ["Ge", 0.625, 0.125, 0.306], ["Ge", 0.875, 0.375, 0.306], ["Ge", 0.625, 0.625, 0.306], ["Ge", 0.875, 0.875, 0.306], ["Ge", 0.0, 0.0, 0.2623], ["Ge", 0.25, 0.25, 0.2623], ["Ge", 0.0, 0.5, 0.2623], ["Ge", 0.25, 0.75, 0.2623], ["Ge", 0.5, 0.0, 0.2623], ["Ge", 0.75, 0.25, 0.2623], ["Ge", 0.5, 0.5, 0.2623], ["Ge", 0.75, 0.75, 0.2623], ["Ge", 0.125, 0.375, 0.2186], ["Ge", 0.375, 0.125, 0.2186], ["Ge", 0.125, 0.875, 0.2186], ["Ge", 0.375, 0.625, 0.2186], ["Ge", 0.625, 0.375, 0.2186], ["Ge", 0.875, 0.125, 0.2186], ["Ge", 0.625, 0.875, 0.2186], ["Ge", 0.875, 0.625, 0.2186], ["Ge", 0.0, 0.25, 0.1748], ["Ge", 0.25, 0.0, 0.1748], ["Ge", 0.0, 0.75, 0.1748], ["Ge", 0.25, 0.5, 0.1748], ["Ge", 0.5, 0.25, 0.1748], ["Ge", 0.75, 0.0, 0.1748], ["Ge", 0.5, 0.75, 0.1748], ["Ge", 0.75, 0.5, 0.1748], ["Ge", 0.125, 0.125, 0.1311], ["Ge", 0.375, 0.375, 0.1311], ["Ge", 0.125, 0.625, 0.1311], ["Ge", 0.375, 0.875, 0.1311], ["Ge", 0.625, 0.125, 0.1311], ["Ge", 0.875, 0.375, 0.1311], ["Ge", 0.625, 0.625, 0.1311], ["Ge", 0.875, 0.875, 0.1311], ["Ge", 0.0045, 0.9997, 0.0877], ["Ge", 0.2536, 0.2464, 0.0862], ["Ge", 0.9969, 0.5026, 0.0823], ["Ge", 0.2445, 0.7543, 0.0886], ["Ge", 0.4994, 0.0037, 0.0855], ["Ge", 0.7535, 0.2509, 0.086], ["Ge", 0.508, 0.4896, 0.0915], ["Ge", 0.7605, 0.7437, 0.0868], ["Ge", 0.1292, 0.3706, 0.0419], ["Ge", 0.3874, 0.1378, 0.0382], ["Ge", 0.1268, 0.8783, 0.0422], ["Ge", 0.3787, 0.6199, 0.0566], ["Ge", 0.6191, 0.3682, 0.0435], ["Ge", 0.8907, 0.1324, 0.0443], ["Ge", 0.6403, 0.8803, 0.048], ["Ge", 0.8734, 0.6274, 0.033], ["Ge", 0.0321, 0.2298, 0.9951], ["Ge", 0.2401, 0.0169, 0.9981], ["Ge", 0.9879, 0.7855, 0.9925], ["Ge", 0.2817, 0.4884, 0.0081], ["Ge", 0.5003, 0.273, 0.9863], ["Ge", 0.7787, 0.9932, 0.0043], ["Ge", 0.5159, 0.7334, 0.017], ["Ge", 0.6943, 0.5294, 0.9981], ["N", 0.153, 0.0351, 0.626], ["Si", 0.0532, 0.33, 0.6625], ["O", 0.1702, 0.8966, 0.5506], ["O", 0.7445, 0.7055, 0.4996], ["Sc", 0.1763, 0.9667, 0.806], ["Sc", 0.1682, 0.8803, 0.8949], ["Si", 0.6153, 0.6405, 0.8505], ["O", 0.1292, 0.3853, 0.7642], ["Sc", 0.1271, 0.6108, 0.923], ["O", 0.9732, 0.4887, 0.4732], ["O", 0.0092, 0.2731, 0.6192], ["O", 0.0697, 0.772, 0.9464], ["O", 0.9883, 0.2902, 0.9477], ["O", 0.866, 0.4181, 0.8945], ["O", 0.5367, 0.5306, 0.7478], ["O", 0.9027, 0.0389, 0.5501], ["O", 0.6444, 0.3275, 0.7358], ["O", 0.0298, 0.0263, 0.7509], ["O", 0.5173, 0.9403, 0.9391], ["Si", 0.3409, 0.1285, 0.7376], ["O", 0.8777, 0.8917, 0.9796], ["O", 0.1752, 0.2368, 0.4757], ["Sc", 0.8505, 0.0374, 0.7612], ["Sc", 0.8417, 0.7227, 0.7831], ["O", 0.9618, 0.639, 0.6406], ["Si", 0.8858, 0.2402, 0.8086], ["Sc", 0.6587, 0.8549, 0.6816], ["O", 0.9649, 0.6883, 0.5275], ["O", 0.8909, 0.2266, 0.7573], ["Sc", 0.0835, 0.2172, 0.7576], ["O", 0.809, 0.7859, 0.6561], ["O", 0.2354, 0.6894, 0.6182], ["Si", 0.9843, 0.416, 0.9227], ["O", 0.2402, 0.1317, 0.7745], ["O", 0.995, 0.5271, 0.9538], ["O", 0.7155, 0.4428, 0.9538], ["O", 0.1586, 0.6053, 0.7121], ["O", 0.3018, 0.9126, 0.8501], ["O", 0.794, 0.6859, 0.5824], ["Si", 0.0742, 0.7052, 0.8296], ["O", 0.5594, 0.081, 0.8624], ["Sc", 0.6827, 0.4483, 0.7809], ["O", 0.5363, 0.3784, 0.8224], ["Sc", 0.6027, 0.139, 0.7358], ["O", 0.6884, 0.6319, 0.8067], ["O", 0.4749, 0.4541, 0.6533], ["O", 0.5348, 0.5351, 0.4818], ["O", 0.6612, 0.1601, 0.4831], ["O", 0.2881, 0.8636, 0.7532], ["O", 0.5855, 0.7407, 0.6385], ["O", 0.3049, 0.4314, 0.8304], ["Sc", 0.8999, 0.9341, 0.8494], ["O", 0.1304, 0.1163, 0.979], ["O", 0.7731, 0.3252, 0.8176], ["Sc", 0.1335, 0.419, 0.8282], ["O", 0.694, 0.889, 0.5537], ["O", 0.263, 0.574, 0.962], ["O", 0.0868, 0.0235, 0.4877], ["Sc", 0.3176, 0.1006, 0.6341], ["O", 0.4415, 0.4558, 0.896], ["O", 0.9583, 0.695, 0.7379], ["N", 0.9793, 0.8473, 0.5957], ["O", 0.6717, 0.5436, 0.8815], ["O", 0.1564, 0.4163, 0.6443], ["O", 0.7198, 0.0854, 0.9676], ["Sc", 0.6077, 0.4697, 0.5304], ["Sc", 0.5996, 0.5678, 0.6366], ["O", 0.547, 0.5727, 0.5765], ["O", 0.6779, 0.0286, 0.6349], ["Sc", 0.1541, 0.3406, 0.5806], ["O", 0.662, 0.1058, 0.7905], ["N", 0.071, 0.967, 0.8566], ["O", 0.1134, 0.8538, 0.6798], ["Sc", 0.1332, 0.5902, 0.6519], ["Sc", 0.8422, 0.6386, 0.6925], ["N", 0.1714, 0.7045, 0.8693], ["N", 0.7313, 0.0167, 0.7116], ["O", 0.7198, 0.7326, 0.7288], ["Sc", 0.4907, 0.3976, 0.7115], ["Si", 0.4342, 0.455, 0.8461], ["Sc", 0.632, 0.951, 0.8286], ["Sc", 0.594, 0.7743, 0.5765], ["Si", 0.5616, 0.0868, 0.6105], ["O", 0.2804, 0.9478, 0.9479], ["O", 0.3887, 0.7502, 0.916], ["O", 0.831, 0.4996, 0.7504], ["O", 0.4527, 0.9954, 0.6147], ["O", 0.4778, 0.5966, 0.8366], ["Sc", 0.6396, 0.0402, 0.9161], ["N", 0.8788, 0.9025, 0.4748], ["O", 0.7953, 0.8912, 0.7959], ["Sc", 0.0322, 0.5155, 0.7454], ["Sc", 0.0895, 0.0307, 0.6846], ["O", 0.3819, 0.3554, 0.457], ["O", 0.4053, 0.4124, 0.9844], ["O", 0.0171, 0.2799, 0.8214], ["Sc", 0.9969, 0.8851, 0.5346], ["Si", 0.9121, 0.416, 0.5117], ["O", 0.7603, 0.2244, 0.6712], ["O", 0.5013, 0.8166, 0.7166], ["Sc", 0.3241, 0.8816, 0.523], ["O", 0.8698, 0.1046, 0.8236], ["O", 0.1104, 0.1813, 0.5498], ["Si", 0.8915, 0.7489, 0.6162], ["N", 0.7981, 0.4943, 0.5318], ["Sc", 0.5696, 0.6962, 0.7565], ["O", 0.5854, 0.7735, 0.8624], ["Sc", 0.4347, 0.5656, 0.9406], ["Si", 0.4265, 0.8938, 0.751], ["Sc", 0.1091, 0.5883, 0.5132], ["O", 0.2451, 0.6835, 0.5261], ["O", 0.7454, 0.9522, 0.8786], ["O", 0.0949, 0.4426, 0.8915], ["O", 0.4975, 0.9829, 0.4936], ["O", 0.1128, 0.7978, 0.7933], ["Si", 0.1728, 0.1285, 0.5092], ["O", 0.5141, 0.3249, 0.5442], ["Si", 0.7263, 0.4223, 0.9046], ["Sc", 0.3413, 0.6337, 0.5719], ["N", 0.1421, 0.6348, 0.4525], ["Sc", 0.6241, 0.2297, 0.839], ["O", 0.0822, 0.2258, 0.6951], ["O", 0.4138, 0.2521, 0.7301], ["O", 0.4911, 0.8339, 0.7936], ["O", 0.5109, 0.2077, 0.6306], ["Sc", 0.3873, 0.7696, 0.8512], ["N", 0.4549, 0.0368, 0.7475], ["O", 0.4301, 0.791, 0.5588], ["O", 0.6022, 0.1066, 0.5624], ["O", 0.3086, 0.0846, 0.5164], ["Sc", 0.4982, 0.159, 0.5164], ["O", 0.97, 0.4235, 0.6892], ["O", 0.2911, 0.462, 0.5727], ["N", 0.5751, 0.6264, 0.9804], ["O", 0.9344, 0.7436, 0.8381], ["Sc", 0.138, 0.7723, 0.7311], ["O", 0.3395, 0.8433, 0.459], ["O", 0.0314, 0.4255, 0.5414], ["Sc", 0.4253, 0.3535, 0.5991], ["Sc", 0.7993, 0.3659, 0.7021], ["O", 0.6654, 0.2988, 0.8934], ["O", 0.0614, 0.5735, 0.8072], ["Si", 0.8297, 0.6408, 0.5345], ["O", 0.2737, 0.089, 0.6955], ["O", 0.7322, 0.509, 0.6711], ["Sc", 0.7448, 0.025, 0.5273], ["Si", 0.7804, 0.0841, 0.6674], ["O", 0.3979, 0.814, 0.9936], ["O", 0.9157, 0.0569, 0.6547], ["Sc", 0.1497, 0.858, 0.6134], ["Sc", 0.0045, 0.0986, 0.5974], ["O", 0.8612, 0.2917, 0.4928], ["Si", 0.4033, 0.8645, 0.9468], ["O", 0.2927, 0.2469, 0.6025]]}, "structure_after_r2scan": {"lattice_angstrom": [[11.361, 0.0, 0.0], [0.0, 11.361, 0.0], [0.0, 0.0, 32.488]], "sites_fractional": [["Ge", 0.9914, 0.981, 0.4411], ["Ge", 0.2614, 0.2689, 0.4326], ["Ge", 0.0331, 0.5422, 0.4261], ["Ge", 0.2425, 0.7378, 0.429], ["Ge", 0.4568, 0.9504, 0.4421], ["Ge", 0.7532, 0.2456, 0.4517], ["Ge", 0.4759, 0.469, 0.437], ["Ge", 0.7882, 0.7761, 0.4498], ["Ge", 0.1265, 0.3793, 0.3891], ["Ge", 0.3722, 0.1124, 0.3959], ["Ge", 0.1214, 0.8781, 0.3911], ["Ge", 0.3807, 0.616, 0.3914], ["Ge", 0.6334, 0.3686, 0.3986], ["Ge", 0.8736, 0.126, 0.4004], ["Ge", 0.6254, 0.8629, 0.4016], ["Ge", 0.8689, 0.6398, 0.3931], ["Ge", 0.9953, 0.2468, 0.3515], ["Ge", 0.2482, 0.0005, 0.3492], ["Ge", 0.9978, 0.7531, 0.3488], ["Ge", 0.2519, 0.5015, 0.3476], ["Ge", 0.5035, 0.2445, 0.3534], ["Ge", 0.7467, 0.9988, 0.355], ["Ge", 0.5061, 0.7481, 0.3514], ["Ge", 0.7488, 0.5002, 0.3521], ["Ge", 0.125, 0.125, 0.306], ["Ge", 0.375, 0.375, 0.306], ["Ge", 0.125, 0.625, 0.306], ["Ge", 0.375, 0.875, 0.306], ["Ge", 0.625, 0.125, 0.306], ["Ge", 0.875, 0.375, 0.306], ["Ge", 0.625, 0.625, 0.306], ["Ge", 0.875, 0.875, 0.306], ["Ge", 0.0, 0.0, 0.2623], ["Ge", 0.25, 0.25, 0.2623], ["Ge", 0.0, 0.5, 0.2623], ["Ge", 0.25, 0.75, 0.2623], ["Ge", 0.5, 0.0, 0.2623], ["Ge", 0.75, 0.25, 0.2623], ["Ge", 0.5, 0.5, 0.2623], ["Ge", 0.75, 0.75, 0.2623], ["Ge", 0.125, 0.375, 0.2186], ["Ge", 0.375, 0.125, 0.2186], ["Ge", 0.125, 0.875, 0.2186], ["Ge", 0.375, 0.625, 0.2186], ["Ge", 0.625, 0.375, 0.2186], ["Ge", 0.875, 0.125, 0.2186], ["Ge", 0.625, 0.875, 0.2186], ["Ge", 0.875, 0.625, 0.2186], ["Ge", 0.0, 0.25, 0.1748], ["Ge", 0.25, 0.0, 0.1748], ["Ge", 0.0, 0.75, 0.1748], ["Ge", 0.25, 0.5, 0.1748], ["Ge", 0.5, 0.25, 0.1748], ["Ge", 0.75, 0.0, 0.1748], ["Ge", 0.5, 0.75, 0.1748], ["Ge", 0.75, 0.5, 0.1748], ["Ge", 0.125, 0.125, 0.1311], ["Ge", 0.375, 0.375, 0.1311], ["Ge", 0.125, 0.625, 0.1311], ["Ge", 0.375, 0.875, 0.1311], ["Ge", 0.625, 0.125, 0.1311], ["Ge", 0.875, 0.375, 0.1311], ["Ge", 0.625, 0.625, 0.1311], ["Ge", 0.875, 0.875, 0.1311], ["Ge", 0.002, 0.0018, 0.0876], ["Ge", 0.2509, 0.2475, 0.086], ["Ge", 0.9932, 0.5044, 0.0824], ["Ge", 0.2426, 0.7556, 0.0888], ["Ge", 0.4968, 0.0047, 0.0855], ["Ge", 0.7501, 0.2539, 0.0858], ["Ge", 0.505, 0.4915, 0.091], ["Ge", 0.7578, 0.7451, 0.0864], ["Ge", 0.1239, 0.3721, 0.0414], ["Ge", 0.3841, 0.139, 0.0379], ["Ge", 0.1225, 0.8781, 0.0417], ["Ge", 0.375, 0.6216, 0.0553], ["Ge", 0.6123, 0.3671, 0.0424], ["Ge", 0.8835, 0.1313, 0.0436], ["Ge", 0.6348, 0.8792, 0.047], ["Ge", 0.866, 0.6261, 0.0314], ["Ge", 0.0243, 0.2308, 0.9949], ["Ge", 0.2313, 0.0201, 0.998], ["Ge", 0.9798, 0.7871, 0.9932], ["Ge", 0.276, 0.4899, 0.0077], ["Ge", 0.4911, 0.2739, 0.9853], ["Ge", 0.7717, 0.9924, 0.0032], ["Ge", 0.5107, 0.7334, 0.0149], ["Ge", 0.6842, 0.5283, 0.9963], ["N", 0.1317, 0.034, 0.6245], ["Si", 0.0317, 0.3284, 0.6608], ["O", 0.1462, 0.8931, 0.5502], ["O", 0.7434, 0.7011, 0.4954], ["Sc", 0.156, 0.9647, 0.8067], ["Sc", 0.149, 0.8793, 0.8959], ["Si", 0.5979, 0.637, 0.8492], ["O", 0.1043, 0.3867, 0.7629], ["Sc", 0.1111, 0.6085, 0.9229], ["O", 0.9631, 0.4996, 0.4726], ["O", 0.9916, 0.2702, 0.6169], ["O", 0.0591, 0.7704, 0.9466], ["O", 0.9743, 0.2895, 0.9478], ["O", 0.8496, 0.4119, 0.893], ["O", 0.5172, 0.5293, 0.7446], ["O", 0.8804, 0.0407, 0.5459], ["O", 0.6223, 0.3255, 0.7321], ["O", 0.0024, 0.027, 0.7484], ["O", 0.5005, 0.9449, 0.9358], ["Si", 0.3158, 0.1263, 0.7374], ["O", 0.872, 0.8933, 0.9784], ["O", 0.1732, 0.2372, 0.4755], ["Sc", 0.8243, 0.0405, 0.7604], ["Sc", 0.8196, 0.7265, 0.7836], ["O", 0.9396, 0.6437, 0.6396], ["Si", 0.8633, 0.2425, 0.8075], ["Sc", 0.6332, 0.8547, 0.683], ["O", 0.9563, 0.6855, 0.5288], ["O", 0.8682, 0.2291, 0.7561], ["Sc", 0.0596, 0.2184, 0.7569], ["O", 0.7831, 0.7881, 0.6547], ["O", 0.2072, 0.6852, 0.6163], ["Si", 0.9668, 0.4137, 0.922], ["O", 0.2155, 0.1318, 0.774], ["O", 0.9756, 0.5265, 0.9523], ["O", 0.6991, 0.4386, 0.9521], ["O", 0.1326, 0.6063, 0.7113], ["O", 0.2796, 0.9095, 0.8498], ["O", 0.776, 0.6892, 0.58], ["Si", 0.05, 0.7063, 0.8298], ["O", 0.5344, 0.0827, 0.8607], ["Sc", 0.6617, 0.4466, 0.7782], ["O", 0.513, 0.3779, 0.8201], ["Sc", 0.5751, 0.1393, 0.7356], ["O", 0.6697, 0.6289, 0.8049], ["O", 0.4485, 0.4589, 0.6522], ["O", 0.5308, 0.5312, 0.4814], ["O", 0.6518, 0.1747, 0.4845], ["O", 0.2628, 0.863, 0.7524], ["O", 0.562, 0.7453, 0.638], ["O", 0.2836, 0.4378, 0.8267], ["Sc", 0.8776, 0.9381, 0.8494], ["O", 0.1233, 0.1193, 0.978], ["O", 0.7493, 0.326, 0.8157], ["Sc", 0.1112, 0.4216, 0.8273], ["O", 0.6727, 0.8835, 0.5467], ["O", 0.2505, 0.5721, 0.9611], ["O", 0.0824, 0.0232, 0.4844], ["Sc", 0.293, 0.0998, 0.635], ["O", 0.4194, 0.4612, 0.8933], ["O", 0.9331, 0.6972, 0.7372], ["N", 0.9538, 0.8539, 0.5952], ["O", 0.6535, 0.5373, 0.8793], ["O", 0.1373, 0.4129, 0.6424], ["O", 0.7078, 0.0818, 0.9668], ["Sc", 0.5966, 0.4683, 0.5318], ["Sc", 0.5749, 0.5722, 0.6376], ["O", 0.5309, 0.5759, 0.576], ["O", 0.6678, 0.0382, 0.6292], ["Sc", 0.1381, 0.3359, 0.58], ["O", 0.6406, 0.1049, 0.7892], ["N", 0.0503, 0.9651, 0.8572], ["O", 0.0893, 0.8529, 0.6788], ["Sc", 0.1076, 0.5861, 0.6517], ["Sc", 0.8177, 0.6421, 0.6922], ["N", 0.1494, 0.7032, 0.8687], ["N", 0.7047, 0.0231, 0.7085], ["O", 0.6944, 0.7341, 0.728], ["Sc", 0.4676, 0.3948, 0.7098], ["Si", 0.4125, 0.4576, 0.8435], ["Sc", 0.6088, 0.9516, 0.8289], ["Sc", 0.5765, 0.7766, 0.5764], ["Si", 0.5433, 0.0951, 0.6116], ["O", 0.2662, 0.9474, 0.9477], ["O", 0.372, 0.7515, 0.915], ["O", 0.8084, 0.4984, 0.7471], ["O", 0.4376, 0.0031, 0.62], ["O", 0.4605, 0.5972, 0.8331], ["Sc", 0.6195, 0.0535, 0.9153], ["N", 0.8909, 0.8848, 0.4684], ["O", 0.7725, 0.8938, 0.7953], ["Sc", 0.0064, 0.516, 0.7449], ["Sc", 0.0638, 0.0301, 0.6846], ["O", 0.3815, 0.35, 0.4547], ["O", 0.3968, 0.4129, 0.9827], ["O", 0.9939, 0.283, 0.8202], ["Sc", 0.9746, 0.885, 0.5341], ["Si", 0.9037, 0.4195, 0.51], ["O", 0.7542, 0.2295, 0.6659], ["O", 0.4764, 0.8137, 0.7169], ["Sc", 0.2992, 0.8721, 0.5241], ["O", 0.8486, 0.1064, 0.8219], ["O", 0.0961, 0.1768, 0.548], ["Si", 0.8685, 0.7529, 0.6157], ["N", 0.7882, 0.4935, 0.5306], ["Sc", 0.5449, 0.6936, 0.7573], ["O", 0.57, 0.7701, 0.8612], ["Sc", 0.4222, 0.566, 0.9396], ["Si", 0.4013, 0.8916, 0.7511], ["Sc", 0.1014, 0.5875, 0.5146], ["O", 0.2381, 0.6869, 0.5248], ["O", 0.722, 0.9609, 0.8778], ["O", 0.077, 0.4411, 0.8906], ["O", 0.502, 0.9964, 0.4901], ["O", 0.0872, 0.7986, 0.7931], ["Si", 0.163, 0.1265, 0.5082], ["O", 0.4969, 0.3282, 0.5436], ["Si", 0.71, 0.4171, 0.9031], ["Sc", 0.3249, 0.6338, 0.5736], ["N", 0.14, 0.6349, 0.4523], ["Sc", 0.6003, 0.2297, 0.8373], ["O", 0.0586, 0.2259, 0.6938], ["O", 0.3902, 0.2486, 0.7281], ["O", 0.4652, 0.8323, 0.7936], ["O", 0.5027, 0.2207, 0.6304], ["Sc", 0.3674, 0.7681, 0.8511], ["N", 0.4297, 0.0346, 0.747], ["O", 0.4109, 0.7947, 0.5609], ["O", 0.5706, 0.1072, 0.5619], ["O", 0.2981, 0.0793, 0.5156], ["Sc", 0.4747, 0.1658, 0.5151], ["O", 0.9501, 0.4259, 0.686], ["O", 0.2707, 0.4638, 0.5704], ["N", 0.5674, 0.6267, 0.9777], ["O", 0.9102, 0.7458, 0.8382], ["Sc", 0.1113, 0.7725, 0.7309], ["O", 0.3362, 0.8449, 0.4589], ["O", 0.0229, 0.4254, 0.5391], ["Sc", 0.4079, 0.3551, 0.5991], ["Sc", 0.7783, 0.368, 0.6991], ["O", 0.6475, 0.2932, 0.8923], ["O", 0.0351, 0.5751, 0.8066], ["Si", 0.8196, 0.6404, 0.5335], ["O", 0.2469, 0.087, 0.6955], ["O", 0.711, 0.5123, 0.6686], ["Sc", 0.7136, 0.0339, 0.5299], ["Si", 0.7621, 0.088, 0.6651], ["O", 0.3924, 0.8155, 0.9923], ["O", 0.897, 0.0534, 0.6535], ["Sc", 0.1237, 0.8549, 0.6145], ["Sc", 0.9825, 0.0944, 0.5962], ["O", 0.8616, 0.2968, 0.4879], ["Si", 0.3898, 0.8663, 0.9457], ["O", 0.2792, 0.244, 0.6003]]}, "definitions": "The barrier for holes is the channel's valence edge less the insulator's, and that for electrons is the insulator's conduction edge less the channel's. By our own rule, the glass's valence edge passes over one filled level for every 20 anions, which in oxides usually puts it 0.2 to 0.7 eV under the highest, and with nitrogen can put it further. Its conduction edge passes over up to as many empty levels that are spread over fewer than ten atoms.", "run_times": ["r²SCAN and HSE06 on the channel's crystal in our DFT code (8 atoms): 44 s on 16 vCPUs (Intel Xeon).", "melt, quench and vibrations of the glass with PET-MAD, 6 runs (113 atoms): 1,718 to 2,060 s each on 4 vCPUs (AMD EPYC).", "r²SCAN relaxation of the glass in our DFT code, 6 runs (113 atoms): 241 to 870 s each on 16 vCPUs (Intel Xeon).", "levels of the glass in our DFT code, once with HSE06 and twice with dielectric-dependent PBE0, 6 runs (113 atoms): 326 to 711 s each on 16 vCPUs (AMD EPYC, Intel Xeon).", "melt and quench of the insulator on the channel with PET-MAD, 10 runs (242 atoms): 646 to 1,311 s each on 16 vCPUs (AMD EPYC, Intel Xeon).", "r²SCAN relaxation of the stack in our DFT code, 10 runs (242 atoms): 276 to 660 s each on 16 vCPUs (Intel Xeon)."]}